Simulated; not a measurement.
{"formula": "FeSiO3", "space_group": "Pbca", "property": "a calculation that gave no result", "of": "relaxed structure and ground state", "method": {"name": "vdW-DF2", "program": "VASP 6.6.1", "in_general": "The crystal is relaxed with density functional theory in VASP, a plane-wave PAW code, using vdW-DF2, a nonlocal van der Waals functional, with spin. DFT starts from a learned potential's guess (PET-MAD or PET-OMat) where that lies near the starting structure, and from the starting structure too where the guess goes far. A few collinear magnetic orders are tried wherever a moment survives, and the relaxation keeps the starting symmetry unless such an order lowers it. All this is at 0 K, for perfectly ordered crystals, without zero-point energy, spin–orbit coupling or a Hubbard U. VASP gives the energies, forces and stresses, and our own optimiser moves the atoms and the cell, with the stress corrected for the finite cutoff."}, "notes": ["Its times may leave out other runs that it had begun."], "structure": {"relaxed_in": null, "starting_structure": "a measured one from the Crystallography Open Database", "before_relaxation": {"space_group": "Pbca", "cell": {"a": 5.239, "b": 18.417, "c": 9.073}, "sites": [["Fe", "8c", 0.1259, 0.1242, 0.1539], ["Fe", "8c", 0.1338, 0.1223, 0.5145], ["Si", "8c", 0.0486, 0.7276, 0.661], ["Si", "8c", 0.211, 0.0268, 0.8346], ["O", "8c", 0.039, 0.6847, 0.166], ["O", "8c", 0.06, 0.6881, 0.5039], ["O", "8c", 0.084, 0.5523, 0.7027], ["O", "8c", 0.182, 0.1977, 0.736], ["O", "8c", 0.193, 0.567, 0.9804], ["O", "8c", 0.215, 0.5611, 0.3374]]}}, "notes_on_the_results": {"notes": ["It was stopped before it finished."]}, "run_times": {"this_calculation": ["The learned potential PET-OMat, first guess at the structure, which DFT may not use (80 atoms): 17 s on 4 vCPUs (AMD EPYC).", "VASP, vdW-DF2 single point (80 atoms, 6 k-points, spin-polarised, light settings): 27 min on 32 vCPUs (AMD EPYC).", "The learned potential PET-OMat, finite-difference Hessian to precondition DFT's relaxation (80 atoms): 29 s on 4 vCPUs (AMD EPYC).", "VASP, vdW-DF2 relaxation, unfinished (80 atoms, 12 k-points, spin-polarised): 10 h on 32 vCPUs (AMD EPYC).", "Together these used 334 vCPU-hours."]}}